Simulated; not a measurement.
{"formula": "Y2Au5Al3", "space_group": "Cmc2_1", "property": "Bader charges", "method": {"name": "r²SCAN, with Bader's analysis of the density", "program": "our DFT code", "known_error": "In our tests on over 100 crystals, our DFT code's and VASP's mean charges of an element differed by 0.01 e in the median, and by about 0.3 e at most, in perchlorates, where our DFT code's match a calculation with all the electrons."}, "notes": ["Sites are numbered by element in the order of the structure's list, and are given only where an element's atoms differ by 0.05 e or more.", "A Bader charge is not an oxidation state: in a salt it's usually smaller, and in an alloy it also counts how the atoms share the space.", "Our own script averages the atoms' charges, and gives any maximum of the density on a bond between two like atoms of a non-metal or metalloid to those atoms.", "Electrons between the atoms, as in an electride, count as an atom's unless the density has a maximum there.", "The values leave out spin–orbit coupling."], "caution": "The crystal's structure or ground state is in some doubt; see the notes after the results.", "structure": {"cell": {"a": 4.439, "b": 24.645, "c": 7.014}, "sites": [["Y", "4a", 0, 0.0185, 0], ["Y", "4a", 0, 0.3231, 0.0093], ["Au", "4a", 0, 0.1074, 0.3031], ["Au", "4a", 0, 0.1985, 0.8244], ["Au", "4a", 0, 0.2191, 0.2381], ["Au", "4a", 0, 0.3811, 0.5069], ["Au", "4a", 0, 0.4528, 0.1937], ["Al", "4a", 0, 0.1025, 0.679], ["Al", "4a", 0, 0.2763, 0.539], ["Al", "4a", 0, 0.4452, 0.8104]], "relaxed_in": "r²SCAN", "starting_structure": "a calculated one from the Alexandria database"}, "values": {"mean_charges_e": {"Y": 1.76, "Au": -1.67, "Al": 1.6}, "charges_of_unlike_sites_e": {"Au1": -1.77, "Au2": -1.45, "Au3": -1.61, "Au4": -0.97, "Au5": -2.53, "Al1": 1.46, "Al2": 1.79, "Al3": 1.56}, "mean_basin_volumes_Å3": {"Y": 15.1, "Au": 27.2, "Al": 8.6}}, "ground_state": {"method": "r²SCAN", "program": "our DFT code", "energy_above_hull_meV_per_atom": 59, "magnetic_order": "none"}, "notes_on_the_results": {"notes": ["The remaining notes are on the crystal's structure and ground state.", "Started from a learned potential's guess instead, DFT relaxes the crystal into another form, with space group Cmc2_1 and 19.28 Å³ per atom, which is 6 meV per atom lower, and which the energy above the hull doesn't count."]}, "run_times": {"this_property": ["Our DFT code, r²SCAN single point with Bader charges (20 atoms, 288 k-points): 68 s on 16 vCPUs (Intel Xeon)."]}}